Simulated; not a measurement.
{"formula": "BaSn2O2(OH)2", "space_group": "P2_1/m", "property": "infrared spectrum", "method": {"name": "r²SCAN+rVV10, from the harmonic vibrations at Γ and the Born charges, with the response to a field in r²SCAN", "program": "dft", "known_error": "In our tests of r²SCAN on 200 measured infrared and Raman lines of 41 crystals, half of the frequencies were within 1.6% and nine in ten within 7%, soft ones worst, but no intensity was compared with a measurement."}, "notes": ["By symmetry, the optical modes are 17Ag + 10Bg, seen in Raman spectra alone; and 9Au + 15Bu, seen in infrared spectra alone.", "Only a few kinds of bond are examined in naming a mode's motion, so it may also stretch others.", "The lines are at their harmonic, transverse frequencies. Stability away from Γ wasn't calculated. Intensities are areas, averaged over directions and for a mole of the formula as it's written. A relative one has the largest as 100, and is null where symmetry forbids the line. Brackets give the direction of the field that is absorbed. Only the main shares of the kinetic energy are given.", "Harmonic stretches of bonds to H lie several per cent above the real ones.", "The values leave out spin–orbit coupling.", "The remaining notes are on the crystal's structure and ground state.", "The gap in r²SCAN+rVV10 is typically 20 to 30% too narrow, by our tests."], "values": {"infrared_active_lines": 24, "strongest_line_cm-1": 3335, "its_intensity_km_per_mol": 2257, "total_intensity_km_per_mol": 6853, "highest_polar_longitudinal_frequency_cm-1": 3667, "lines": [{"frequency_cm-1": 43, "symmetry": "Bg", "relative_intensity": null, "raman_active": true, "kinetic_energy": "Sn 53%, O 35%"}, {"frequency_cm-1": 49, "symmetry": "Ag", "relative_intensity": null, "raman_active": true, "kinetic_energy": "Sn 74%, Ba 15%"}, {"frequency_cm-1": 57, "symmetry": "Au (∥ b)", "relative_intensity": 3, "raman_active": false, "kinetic_energy": "O 45%, Ba 44%"}, {"frequency_cm-1": 74, "symmetry": "Ag", "relative_intensity": null, "raman_active": true, "kinetic_energy": "Sn 46%, O 27%, Ba 26%"}, {"frequency_cm-1": 82, "symmetry": "Bg", "relative_intensity": null, "raman_active": true, "kinetic_energy": "Ba 74%, Sn 23%"}, {"frequency_cm-1": 83, "symmetry": "Bu (⊥ b)", "relative_intensity": 0, "raman_active": false, "kinetic_energy": "Sn 67%, O 18%"}, {"frequency_cm-1": 91, "symmetry": "Ag", "relative_intensity": null, "raman_active": true, "kinetic_energy": "Ba 66%, Sn 29%"}, {"frequency_cm-1": 108, "symmetry": "Bu (⊥ b)", "relative_intensity": 0, "raman_active": false, "kinetic_energy": "Ba 58%, Sn 37%"}, {"frequency_cm-1": 108, "symmetry": "Bg", "relative_intensity": null, "raman_active": true, "kinetic_energy": "O 69%, Sn 30%"}, {"frequency_cm-1": 110, "symmetry": "Ag", "relative_intensity": null, "raman_active": true, "kinetic_energy": "Sn 59%, Ba 32%"}, {"frequency_cm-1": 114, "symmetry": "Au (∥ b)", "relative_intensity": 0, "raman_active": false, "kinetic_energy": "O 48%, Sn 32%, Ba 19%"}, {"frequency_cm-1": 120, "symmetry": "Ag", "relative_intensity": null, "raman_active": true, "kinetic_energy": "Sn 69%, Ba 17%"}, {"frequency_cm-1": 121, "symmetry": "Au (∥ b)", "relative_intensity": 0, "raman_active": false, "kinetic_energy": "Sn 68%, O 28%"}, {"frequency_cm-1": 130, "symmetry": "Bu (⊥ b)", "relative_intensity": 0, "raman_active": false, "kinetic_energy": "Sn 62%, Ba 29%"}, {"frequency_cm-1": 138, "symmetry": "Bg", "relative_intensity": null, "raman_active": true, "kinetic_energy": "Sn 64%, O 23%"}, {"frequency_cm-1": 142, "symmetry": "Au (∥ b)", "relative_intensity": 0, "raman_active": false, "kinetic_energy": "O 88%", "motion": "shifts OH groups"}, {"frequency_cm-1": 148, "symmetry": "Bu (⊥ b)", "relative_intensity": 3, "raman_active": false, "kinetic_energy": "Sn 60%, Ba 31%"}, {"frequency_cm-1": 149, "symmetry": "Ag", "relative_intensity": null, "raman_active": true, "kinetic_energy": "Sn 56%, Ba 37%"}, {"frequency_cm-1": 158, "symmetry": "Bg", "relative_intensity": null, "raman_active": true, "kinetic_energy": "O 86%", "motion": "shifts OH groups"}, {"frequency_cm-1": 213, "symmetry": "Bu (⊥ b)", "relative_intensity": 0, "raman_active": false, "kinetic_energy": "O 81%", "motion": "shifts OH groups"}, {"frequency_cm-1": 226, "symmetry": "Au (∥ b)", "relative_intensity": 13, "raman_active": false, "kinetic_energy": "O 92%"}, {"frequency_cm-1": 228, "symmetry": "Bg", "relative_intensity": null, "raman_active": true, "kinetic_energy": "O 95%"}, {"frequency_cm-1": 229, "symmetry": "Ag", "relative_intensity": null, "raman_active": true, "kinetic_energy": "O 69%, Sn 22%", "motion": "shifts OH groups"}, {"frequency_cm-1": 267, "symmetry": "Bu (⊥ b)", "relative_intensity": 10, "raman_active": false, "kinetic_energy": "O 79%", "motion": "shifts OH groups"}, {"frequency_cm-1": 283, "symmetry": "Ag", "relative_intensity": null, "raman_active": true, "kinetic_energy": "O 86%", "motion": "shifts OH groups"}, {"frequency_cm-1": 319, "symmetry": "Ag", "relative_intensity": null, "raman_active": true, "kinetic_energy": "O 93%"}, {"frequency_cm-1": 345, "symmetry": "Bu (⊥ b)", "relative_intensity": 7, "raman_active": false, "kinetic_energy": "O 96%"}, {"frequency_cm-1": 388, "symmetry": "Au (∥ b)", "relative_intensity": 0, "raman_active": false, "kinetic_energy": "O 82%, Sn 17%", "motion": "stretches Sn–O"}, {"frequency_cm-1": 414, "symmetry": "Bg", "relative_intensity": null, "raman_active": true, "kinetic_energy": "O 87%", "motion": "stretches Sn–O"}, {"frequency_cm-1": 427, "symmetry": "Ag", "relative_intensity": null, "raman_active": true, "kinetic_energy": "O 89%", "motion": "shifts OH groups"}, {"frequency_cm-1": 431, "symmetry": "Bu (⊥ b)", "relative_intensity": 38, "raman_active": false, "kinetic_energy": "O 81%, Sn 18%", "motion": "stretches Sn–O"}, {"frequency_cm-1": 448, "symmetry": "Bu (⊥ b)", "relative_intensity": 4, "raman_active": false, "kinetic_energy": "O 89%", "motion": "shifts OH groups"}, {"frequency_cm-1": 460, "symmetry": "Au (∥ b)", "relative_intensity": 3, "raman_active": false, "kinetic_energy": "H 74%, O 24%", "motion": "turns OH groups"}, {"frequency_cm-1": 467, "symmetry": "Bg", "relative_intensity": null, "raman_active": true, "kinetic_energy": "H 78%, O 20%", "motion": "turns OH groups"}, {"frequency_cm-1": 474, "symmetry": "Ag", "relative_intensity": null, "raman_active": true, "kinetic_energy": "O 86%", "motion": "stretches Sn–O"}, {"frequency_cm-1": 499, "symmetry": "Bu (⊥ b)", "relative_intensity": 18, "raman_active": false, "kinetic_energy": "O 88%", "motion": "shifts OH groups"}, {"frequency_cm-1": 514, "symmetry": "Au (∥ b)", "relative_intensity": 54, "raman_active": false, "kinetic_energy": "O 76%, H 20%", "motion": "stretches Sn–O"}, {"frequency_cm-1": 517, "symmetry": "Bg", "relative_intensity": null, "raman_active": true, "kinetic_energy": "O 78%, H 17%", "motion": "stretches Sn–O"}, {"frequency_cm-1": 540, "symmetry": "Ag", "relative_intensity": null, "raman_active": true, "kinetic_energy": "O 85%", "motion": "shifts OH groups"}, {"frequency_cm-1": 623, "symmetry": "Bu (⊥ b)", "relative_intensity": 11, "raman_active": false, "kinetic_energy": "O 95%", "motion": "stretches Sn–O"}, {"frequency_cm-1": 631, "symmetry": "Ag", "relative_intensity": null, "raman_active": true, "kinetic_energy": "O 95%", "motion": "stretches Sn–O"}, {"frequency_cm-1": 810, "symmetry": "Au (∥ b)", "relative_intensity": 7, "raman_active": false, "kinetic_energy": "H 98%", "motion": "turns OH groups"}, {"frequency_cm-1": 832, "symmetry": "Bg", "relative_intensity": null, "raman_active": true, "kinetic_energy": "H 97%", "motion": "turns OH groups"}, {"frequency_cm-1": 842, "symmetry": "Bu (⊥ b)", "relative_intensity": 10, "raman_active": false, "kinetic_energy": "H 93%", "motion": "turns OH groups"}, {"frequency_cm-1": 854, "symmetry": "Ag", "relative_intensity": null, "raman_active": true, "kinetic_energy": "H 92%", "motion": "turns OH groups"}, {"frequency_cm-1": 1081, "symmetry": "Ag", "relative_intensity": null, "raman_active": true, "kinetic_energy": "H 94%", "motion": "turns OH groups"}, {"frequency_cm-1": 1084, "symmetry": "Bu (⊥ b)", "relative_intensity": 1, "raman_active": false, "kinetic_energy": "H 95%", "motion": "turns OH groups"}, {"frequency_cm-1": 3331, "symmetry": "Ag", "relative_intensity": null, "raman_active": true, "kinetic_energy": "H 94%", "motion": "stretches O–H"}, {"frequency_cm-1": 3335, "symmetry": "Bu (⊥ b)", "relative_intensity": 100, "raman_active": false, "kinetic_energy": "H 94%", "motion": "stretches O–H"}, {"frequency_cm-1": 3663, "symmetry": "Bu (⊥ b)", "relative_intensity": 19, "raman_active": false, "kinetic_energy": "H 94%", "motion": "stretches O–H"}, {"frequency_cm-1": 3664, "symmetry": "Ag", "relative_intensity": null, "raman_active": true, "kinetic_energy": "H 94%", "motion": "stretches O–H"}]}, "structure": {"cell": {"a": 7.181, "b": 5.731, "c": 7.514, "beta": 108.46}, "sites": [["Ba", "2e", 0.191, 0.25, 0.4351], ["Sn", "2e", 0.0873, 0.25, 0.8927], ["Sn", "2e", 0.6475, 0.25, 0.1425], ["O", "2e", 0.5289, 0.25, 0.3593], ["O", "2e", 0.7942, 0.25, 0.7081], ["O", "4f", 0.1466, 0.5013, 0.7247], ["H", "2e", 0.6348, 0.25, 0.4805], ["H", "2e", 0.7042, 0.25, 0.7808]], "relaxed_in": "r²SCAN+rVV10", "starting_structure": "a measured one from the Crystallography Open Database"}, "ground_state": {"method": "r²SCAN+rVV10", "program": "dft", "energy_above_hull_meV_per_atom": 30, "magnetic_order": "none"}, "notes_on_the_results": {"notes": ["The Born charges, as means over directions and each element's atoms, are 2.70 for Ba, 2.27 for Sn, −2.07 for O and 0.52 for H. A line's dipole needn't follow from the mean Born charges, since their principal values run from 1.77 to 2.76 for Sn, from −3.56 to −1.02 for O and from 0.11 to 1.47 for H.", "The remaining notes are on the crystal's structure and ground state.", "The crystal's relaxation began in space group P2_1 with 18 atoms in the primitive cell, and ended within 0.03 Å of the higher symmetry of space group P2_1/m."]}, "run_times": {"this_property": ["r²SCAN+rVV10 finite-difference Γ-point phonons with their ground state (18 atoms, 60 k-points): 12 min on 16 vCPUs (Intel Xeon).", "r²SCAN DFPT permittivity and Born charges with their ground state (18 atoms, 60 k-points, further k-points of its own for the field's response): 28 s on 16 vCPUs (AMD EPYC).", "Together these used 3.3 vCPU-hours."]}}